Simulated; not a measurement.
{"material": "amorphous SiO₂/largely crystalline HfO₂ with an oxide layer of 75% Ti and 25% Eu", "family": "dipole layers between amorphous silica and largely crystalline hafnia", "design": {"dopant": "Eu", "codopant": "Ti", "share": 75}, "added_cations_1e14_per_cm2": {"Eu": 1.81, "Ti": 5.44}, "method": "Learned potentials made this structure. NEP89 quenched the two films, and PET-MAD relaxed them, and then, with every mass set to 25 u, melted the middle of the stack at 5000 K, held it at 3200 K for 4.5 ps, cooled it to 1400 K in 9 ps and then to 100 K, and relaxed it. r²SCAN in VASP at 420 eV (PAW, Γ point, dipole correction) then relaxed it for up to 12 steps, towards 0.12 eV/Å. Atoms tagged 0 stayed where the potentials put them, and those tagged 2 moved as one body. A threshold shift is the vacuum step of a blank, which is the same stack with a layer of HfO₂, less this stack's. The learned potential is poor for open 4f shells, so it melted Y in place of Eu, and only the DFT relaxation tells the two apart. There Eu is trivalent, with its 4f electrons held in the core, so their levels are left out of the gap. Our DFT code has no PAW file of Eu, Gd or Yb with 4f in the core, so VASP calculated these cells. The undoped ones are our DFT code's.", "check_against_measurements": "This method missed its check: for six elements, differences between mean shifts were 0.32 V off, where 0.25 was allowed and predicting no change gives 0.44. That supports a large change's direction, and not its size. The other quantities are unchecked. No measured shift was compared for Eu. Measured with Ti alone, in other stacks: about +0.25 V for 1 nm of its oxide (Maeng et al., Applied Physics Letters 96, 082905, 2010).", "limits": "There is no silicon channel, gate metal or fixed charge, and the layer was put at the interface by hand. The potentials have no explicit long-range electrostatics. PET-MAD's energies favour large dipoles more than r²SCAN's do, so it probably exaggerates differences between layers. The slab's free faces can set its gap. The melt's height is fixed by an assumed volume for each oxide, which the added thickness mostly repeats.", "note": "This is one small glass. Its step scatters from glass to glass by 0.6 to 1.2 V, depending on the layer, so only the mean of many is a prediction. A state's shares are of its weight inside VASP's PAW spheres, and another division would give other shares.", "zero_of_the_shifts": "The blank only adds HfO₂ to HfO₂, which should shift nothing, yet its vacuum step lies 0.26 ± 0.05 V from that of the stack with no layer, for an unknown cause. So the zero of these shifts is unsure by about that much, and those from the blank were mostly more negative than the measured ones. This layer's mean shift is negative from the blank and positive from the stack with no layer, so the calculation doesn't show which way it moves a threshold.", "threshold_shift_of_all_cells_V": {"mean": -0.197, "standard_error": 0.057, "cells": 125, "mean_from_the_stack_with_no_layer": 0.061}, "r2SCAN": {"vacuum_step_hafnia_less_silica_eV": -1.393, "slab_gap_eV": 2.898, "highest_filled_state_shares": {"Si": 0.0, "O": 0.9, "Hf": 0.01, "Eu": 0.01, "Ti": 0.08}, "lowest_empty_state_shares": {"Si": 0.0, "O": 0.1, "Hf": 0.05, "Eu": 0.0, "Ti": 0.84}, "threshold_shift_V": -0.582, "largest_force_left_eV_per_angstrom": 0.075, "dopants": {"Eu": {"effective_coordination_number": 5.3, "oxygen_bond_angstrom": 2.315, "share_of_its_oxygens_on_Si": 0.45, "share_of_its_oxygens_on_Hf": 0.64}, "Ti": {"effective_coordination_number": 4.41, "oxygen_bond_angstrom": 1.903, "share_of_its_oxygens_on_Si": 0.5, "share_of_its_oxygens_on_Hf": 0.5}}, "Si_O_Si_bridges": 38, "oxygens_on_one_Si": 20, "O_O_bonds": 0}, "structure_from_the_learned_potentials": {"cell_angstrom": [10.5, 10.5, 29.0], "elements": "Si Si O O O Si O Si Si O O Si O O Si O O O O O O Si O O Si Si Si Si O O O Si O O O O Si O Si O O O O O Si O O O Si O O Si O Si O O Si O O O Si O Si O O O O O Si O Si O O O O Hf O Hf O Hf O O Hf O Hf Hf O O Hf O O O Hf O Hf O Hf O O O Hf O Hf O Hf Hf O Hf O O O O O O O O O O O O Hf O O O O Hf Hf O O Hf O O O Hf Hf Hf O Hf O O Hf O O O O O Eu Ti O Ti O Ti Ti O O O O Ti Ti O O O O Eu O O O", "tags": "01101100010001111011011010111101100111011111110010010011101000001100010021211111222212222112121221111122111221211121212122121212122221222111221111111111111111111111111", "positions_angstrom": [[5.265, 9.789, 6.3], [7.588, 5.792, 9.414], [5.742, 2.227, 16.232], [4.364, 3.748, 6.705], [8.562, 5.039, 10.448], [10.144, 3.703, 13.056], [2.082, 4.79, 7.356], [4.171, 7.804, 8.314], [0.012, 1.104, 7.027], [6.428, 8.772, 12.346], [4.382, 6.175, 8.033], [0.307, 8.926, 6.036], [2.952, 1.602, 7.51], [3.065, 4.31, 12.709], [10.208, 8.96, 11.063], [6.564, 2.558, 13.835], [4.559, 5.361, 15.14], [5.263, 8.869, 7.678], [9.326, 2.46, 10.363], [10.125, 0.061, 11.17], [6.665, 4.502, 8.826], [2.848, 9.384, 10.642], [1.786, 2.916, 9.265], [0.81, 10.486, 6.139], [0.634, 2.079, 16.271], [8.231, 9.89, 6.272], [7.543, 6.995, 16.299], [7.574, 7.677, 11.92], [0.586, 4.07, 14.27], [1.807, 3.204, 16.34], [0.596, 0.721, 8.525], [6.476, 1.852, 12.336], [8.605, 4.143, 13.303], [3.448, 6.298, 5.664], [4.139, 8.991, 5.374], [9.12, 8.306, 12.098], [2.1, 10.055, 15.094], [6.365, 2.776, 11.018], [2.056, 1.378, 8.843], [1.361, 8.648, 11.073], [9.57, 8.344, 9.738], [0.376, 4.276, 18.267], [7.102, 7.023, 10.446], [3.538, 9.408, 12.1], [9.796, 4.029, 10.298], [7.836, 0.985, 12.086], [1.498, 8.148, 5.244], [10.365, 4.466, 8.832], [9.337, 1.387, 11.598], [6.758, 9.815, 5.614], [2.825, 8.132, 7.455], [5.683, 3.53, 9.749], [8.307, 6.558, 8.125], [2.994, 7.885, 5.847], [3.758, 8.354, 9.768], [2.708, 0.34, 9.923], [4.201, 5.056, 11.88], [8.932, 0.849, 6.664], [7.404, 5.58, 15.527], [9.318, 9.075, 5.346], [3.603, 5.219, 6.925], [0.397, 2.699, 6.917], [4.455, 2.186, 7.312], [5.073, 0.924, 6.475], [4.466, 4.41, 10.374], [0.188, 4.285, 11.62], [5.297, 2.321, 8.711], [10.45, 8.149, 7.454], [1.056, 3.74, 8.025], [7.601, 6.612, 13.117], [9.045, 8.014, 8.283], [8.076, 9.159, 7.705], [2.204, 5.533, 23.696], [7.562, 9.368, 18.196], [9.2, 5.533, 23.692], [2.502, 4.55, 14.616], [1.632, 6.498, 13.643], [3.981, 5.751, 19.571], [8.892, 7.845, 15.978], [7.502, 0.413, 19.581], [9.193, 2.723, 23.752], [2.199, 0.282, 23.702], [0.451, 1.574, 23.33], [0.455, 0.321, 21.746], [9.167, 3.072, 18.357], [9.206, 9.412, 22.232], [9.205, 0.284, 23.704], [0.45, 3.047, 21.944], [3.952, 6.822, 23.328], [3.695, 6.614, 11.828], [2.217, 6.911, 19.726], [5.701, 7.972, 23.755], [7.426, 5.611, 19.62], [5.697, 0.282, 23.688], [2.161, 8.429, 18.353], [7.46, 0.315, 21.746], [2.203, 4.16, 22.225], [7.728, 6.828, 17.951], [2.25, 4.443, 20.06], [2.15, 1.687, 19.908], [5.625, 2.97, 18.16], [5.738, 6.924, 19.724], [9.197, 4.158, 22.226], [7.438, 5.569, 21.746], [0.448, 5.792, 19.58], [3.951, 0.547, 19.624], [2.18, 9.656, 20.033], [5.695, 4.162, 22.229], [2.204, 2.725, 23.753], [2.346, 6.189, 15.993], [2.202, 7.975, 23.754], [9.232, 7.008, 19.873], [9.252, 1.685, 19.814], [5.759, 9.669, 20.072], [7.456, 8.293, 21.943], [6.027, 7.704, 16.337], [5.697, 5.53, 23.707], [9.554, 2.497, 16.169], [3.94, 0.313, 21.741], [5.698, 4.413, 20.052], [5.703, 9.404, 22.225], [5.694, 2.723, 23.753], [0.361, 7.139, 17.921], [3.953, 8.289, 21.935], [9.188, 9.632, 20.102], [3.947, 1.573, 23.322], [2.265, 3.149, 18.427], [3.949, 3.037, 21.927], [5.656, 4.95, 12.618], [7.451, 6.822, 23.33], [0.455, 8.293, 21.933], [0.456, 5.57, 21.741], [7.444, 3.043, 21.934], [0.456, 0.491, 19.654], [0.455, 6.826, 23.324], [2.204, 9.411, 22.227], [3.956, 5.566, 21.744], [5.681, 8.382, 18.359], [4.006, 4.345, 18.107], [7.425, 4.14, 18.151], [7.447, 1.576, 23.324], [9.207, 7.972, 23.756], [4.008, 9.578, 18.225], [9.137, 4.433, 20.068], [1.435, 9.067, 13.984], [1.037, 0.772, 15.417], [7.63, 1.366, 15.627], [4.792, 1.651, 14.661], [7.654, 1.59, 17.852], [2.723, 7.712, 12.927], [5.773, 1.645, 19.675], [4.12, 6.844, 15.84], [9.262, 8.297, 18.547], [3.973, 7.116, 17.864], [5.154, 0.934, 12.646], [3.601, 2.822, 14.632], [4.103, 8.002, 14.231], [7.079, 5.028, 13.763], [5.193, 9.574, 13.417], [2.08, 8.963, 16.344], [6.208, 10.35, 14.715], [10.079, 2.062, 12.875], [0.286, 9.523, 18.258], [0.576, 7.442, 15.415], [3.831, 1.852, 18.074], [3.583, 0.125, 14.762], [0.612, 1.717, 17.913]]}, "structure_after_r2SCAN": {"cell_angstrom": [10.5, 10.5, 29.0], "elements": "Si Si O O O Si O Si Si O O Si O O Si O O O O O O Si O O Si Si Si Si O O O Si O O O O Si O Si O O O O O Si O O O Si O O Si O Si O O Si O O O Si O Si O O O O O Si O Si O O O O Hf O Hf O Hf O O Hf O Hf Hf O O Hf O O O Hf O Hf O Hf O O O Hf O Hf O Hf Hf O Hf O O O O O O O O O O O O Hf O O O O Hf Hf O O Hf O O O Hf Hf Hf O Hf O O Hf O O O O O Eu Ti O Ti O Ti Ti O O O O Ti Ti O O O O Eu O O O", "tags": "01101100010001111011011010111101100111011111110010010011101000001100010021211111222212222112121221111122111221211121212122121212122221222111221111111111111111111111111", "positions_angstrom": [[5.265, 9.789, 6.3], [7.614, 5.761, 9.408], [5.893, 2.115, 16.16], [4.364, 3.748, 6.705], [8.569, 4.982, 10.444], [10.241, 3.675, 13.049], [2.082, 4.79, 7.356], [4.171, 7.804, 8.314], [0.012, 1.104, 7.027], [6.513, 8.712, 12.31], [4.382, 6.175, 8.033], [0.307, 8.926, 6.036], [2.952, 1.602, 7.51], [3.135, 4.214, 12.654], [10.249, 8.901, 11.064], [6.613, 2.522, 13.771], [4.725, 5.216, 14.989], [5.263, 8.869, 7.678], [9.414, 2.421, 10.372], [10.186, -0.001, 11.206], [6.665, 4.502, 8.826], [2.863, 9.377, 10.636], [1.788, 2.916, 9.265], [0.81, 10.486, 6.139], [0.814, 1.896, 16.205], [8.231, 9.89, 6.272], [7.667, 6.776, 16.223], [7.634, 7.586, 11.928], [0.671, 4.081, 14.268], [1.988, 3.014, 16.26], [0.596, 0.721, 8.525], [6.548, 1.802, 12.28], [8.682, 4.055, 13.264], [3.448, 6.298, 5.664], [4.139, 8.991, 5.374], [9.194, 8.192, 12.102], [2.241, 9.88, 15.021], [6.442, 2.71, 10.959], [2.056, 1.378, 8.843], [1.398, 8.6, 11.036], [9.564, 8.354, 9.736], [0.566, 4.037, 18.196], [7.146, 6.975, 10.452], [3.583, 9.36, 12.082], [9.83, 4.007, 10.302], [7.939, 0.968, 12.108], [1.498, 8.148, 5.244], [10.365, 4.466, 8.832], [9.44, 1.354, 11.607], [6.758, 9.815, 5.614], [2.825, 8.132, 7.455], [5.723, 3.497, 9.732], [8.307, 6.558, 8.125], [2.994, 7.885, 5.847], [3.776, 8.358, 9.76], [2.702, 0.338, 9.933], [4.256, 4.968, 11.812], [8.932, 0.849, 6.664], [7.506, 5.348, 15.49], [9.318, 9.075, 5.346], [3.603, 5.219, 6.925], [0.397, 2.699, 6.917], [4.455, 2.186, 7.312], [5.073, 0.924, 6.475], [4.46, 4.318, 10.315], [0.243, 4.282, 11.609], [5.297, 2.321, 8.711], [10.45, 8.149, 7.454], [1.056, 3.74, 8.025], [7.616, 6.524, 13.132], [9.045, 8.014, 8.283], [8.076, 9.159, 7.705], [2.398, 5.297, 23.564], [7.732, 9.14, 18.108], [9.394, 5.297, 23.561], [2.634, 4.409, 14.562], [1.807, 6.351, 13.579], [4.159, 5.525, 19.461], [9.004, 7.631, 15.898], [7.69, 0.188, 19.46], [9.387, 2.488, 23.62], [2.393, 0.047, 23.57], [0.645, 1.339, 23.198], [0.649, 0.085, 21.614], [9.347, 2.849, 18.276], [9.401, 9.176, 22.101], [9.399, 0.048, 23.572], [0.644, 2.811, 21.812], [4.146, 6.587, 23.196], [3.802, 6.534, 11.724], [2.398, 6.674, 19.6], [5.896, 7.737, 23.623], [7.608, 5.379, 19.511], [5.892, 0.046, 23.557], [2.355, 8.203, 18.251], [7.654, 0.08, 21.614], [2.397, 3.924, 22.093], [7.86, 6.611, 17.87], [2.446, 4.212, 19.952], [2.339, 1.449, 19.801], [5.808, 2.767, 18.104], [5.916, 6.677, 19.627], [9.391, 3.922, 22.094], [7.632, 5.333, 21.614], [0.632, 5.562, 19.472], [4.14, 0.316, 19.512], [2.368, 9.421, 19.915], [5.889, 3.927, 22.097], [2.398, 2.489, 23.621], [2.528, 6.006, 15.943], [2.396, 7.739, 23.622], [9.407, 6.752, 19.773], [9.444, 1.436, 19.701], [5.943, 9.431, 19.962], [7.65, 8.057, 21.811], [6.175, 7.52, 16.248], [5.891, 5.295, 23.575], [9.755, 2.364, 16.116], [4.134, 0.078, 21.609], [5.883, 4.168, 19.936], [5.897, 9.168, 22.093], [5.889, 2.487, 23.621], [0.532, 6.911, 17.834], [4.147, 8.054, 21.804], [9.378, 9.396, 19.986], [4.141, 1.338, 23.19], [2.463, 2.917, 18.342], [4.143, 2.801, 21.796], [5.731, 4.835, 12.491], [7.645, 6.586, 23.198], [0.649, 8.057, 21.801], [0.65, 5.334, 21.609], [7.639, 2.807, 21.802], [0.649, 0.26, 19.539], [0.649, 6.591, 23.192], [2.398, 9.175, 22.095], [4.15, 5.33, 21.612], [5.858, 8.151, 18.286], [4.188, 4.126, 18.011], [7.614, 3.916, 18.064], [7.642, 1.341, 23.192], [9.401, 7.737, 23.624], [4.196, 9.352, 18.128], [9.319, 4.195, 19.959], [1.552, 8.913, 13.911], [1.178, 0.589, 15.338], [7.817, 1.257, 15.479], [4.919, 1.533, 14.618], [7.835, 1.382, 17.755], [2.839, 7.601, 12.855], [5.968, 1.395, 19.568], [4.288, 6.7, 15.745], [9.442, 8.07, 18.457], [4.159, 6.904, 17.782], [5.248, 0.856, 12.592], [3.697, 2.682, 14.51], [4.231, 7.878, 14.159], [7.107, 4.884, 13.711], [5.256, 9.489, 13.361], [2.272, 8.784, 16.262], [6.315, 10.262, 14.641], [10.216, 2.029, 12.869], [0.473, 9.293, 18.151], [0.685, 7.232, 15.348], [4.031, 1.639, 17.995], [3.715, -0.024, 14.686], [0.81, 1.49, 17.826]]}, "run_times": ["melt and quench of 2 cells with the learned potential PET-MAD, 64 runs (167 atoms): 2,162 to 5,588 s each on 4 vCPUs (AMD EPYC, Intel Xeon).", "r²SCAN relaxation in VASP, 128 runs (167 atoms): 905 to 18,581 s each on 16 vCPUs (AMD EPYC, Intel Xeon).", "HSE06 single point in VASP, 4 runs (167 atoms): 1,545 to 2,309 s each on 16 vCPUs (AMD EPYC)."]}